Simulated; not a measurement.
{"series": "Guests put into the same voids of amorphous Ti₄₂Si₈N₅₀, in which only the guest changes", "guest": "B", "host": "amorphous Ti₄₂Si₈N₅₀", "what": "One extra B atom, put in turn into each cell's roomiest void and the roomiest that lies 4.5 Å or more from that, and the lowest way that was found out of the place in which it comes to rest. That can be the site of a host atom, which it has pushed away. These are single hops, often uphill or with neighbours moving too, and not a path across the film.", "method": "Plane-wave PAW DFT in our DFT code, in neutral cells at the host's own lattice, with a Gaussian smearing of 0.1 eV and no vibrational terms. r²SCAN relaxed the atoms to about 0.025 eV/Å, and ran climbing-image elastic bands to 0.06, at the one k-point (¼, ¼, ¼) and without the program's default test that a top has only one unstable direction. Its energies are single points with a search for lower electronic states, on a shifted 2×2×2 mesh, with a smooth cutoff centred on 510 eV, and are extrapolated to no smearing. PBEsol and RPBE have the same structures, scaled to the host's volume in that functional, with no relaxation or search of their own, so a very low barrier can come out negative. They start from r²SCAN's state, or for a foreign guest from V to Ni afresh, with a moment on it.", "search": "The learned potential PET-MAD-S 1.6 let the guest fall, up to six times, to any lower state that it found within 2 Å or behind a barrier under 0.3 eV. It then pulled it in up to 16 directions until it rested in a well 2 Å or more away, and relaxed up to six of those paths. r²SCAN ran up to four of the lowest. From r²SCAN's start, another learned potential then made bands to up to 32 points around the guest, and r²SCAN ran up to three of the lowest. Where r²SCAN met a lower start, both searches proposed again from there, for up to six rounds in all. r²SCAN's lowest band from the last start that moves the guest 1.8 Å or more is given, with any that ends in a well preferred.", "definitions": "The solution energy is the cell's with the guest, less the host's and that of an atom of the guest's element. Where the host relaxed to a lower state once the guest was taken out, that state is the reference (host_settled_by_eV). The barrier is the path's top over its start, and the top over the element is the sum of those two. Any settling of the glass along the path counts in its top and end. An element's reference is its crystal, relaxed in each functional: α-rhombohedral B. A rate is (kT/h) exp(−barrier/kT), with that prefactor assumed, for a guest that is already at the start. It ignores the hop back, and so is no rate of diffusion. Neighbours lie within 0.45 Å of the sum of the two covalent radii. Charges and volumes are Bader's, and are null where the program warned of unstable basins at or beside the guest, and for Be, whose charges proved erratic. Moments are Hirshfeld's, and in a host that is otherwise no magnet a small one on the cell alone may be an artefact. atoms_near lists those within 3.6 Å of the guest, by their x, y and z from it in Å. band is at the one k-point, and gives each image's distance of the guest from its start in Å, and its energy in eV. Of the other bands, an unfinished one was usually stopped as too high, so its top is no saddle, and one to no well ends under 0.05 eV below its top. band's_warnings are the program's own codes. estimated_change_at_a_relaxed_volume_eV comes from the pressures and the bulk modulus, and isn't included in any value.", "lab_check": "This missed its check. It rests on three loose measurements of Cu's activation energy, with a mark of 25% on average. The last probably includes the energy of solution, and our mean top over the element is 58% under it. We found no value that we could use for amorphous Ta–N, Ta–Si–N, Ti–Si–N, W–N or a carbide. In 32 scored cases in metallic glasses the same barrier was on average 53% off, and too low in all. So these single hops' barriers and rates shouldn't be taken for those of long-range diffusion. No solution energy was checked.", "known_errors": "Sites differ, so in nitrides and carbides a case's mean solution energy has a standard error of about 0.24 eV (34% of its typical size), and its mean barrier one of 0.23 eV (18%). In other hosts those are 0.16 eV (26%) and 0.18 eV (16%). A missed path leaves a barrier too high, and a missed site leaves a solution energy too high and usually its barrier too low. A settling of the glass that no run exposed counts as binding, and leaves a solution energy too low. The later rounds of the search lowered the first round's top by over 0.1 eV in 161 of 791 voids. In 5% of hops the motion across the top is chiefly the host's, so the barrier of the guest's own step may differ. In 15 cases, a search twice as hard from another seed moved 90 solution energies by a mean of 0.24 eV (31% of their mean size): 22 down and 14 up by over 0.1 eV, and at worst by 2.0. It moved 88 barriers by a mean of 0.29 eV (22% of their mean size): 22 down and 24 up by over 0.1 eV, and at worst by 2.5. It moved those 15 cases' mean barriers by a mean of 0.16 eV (12% of their mean size). Going from the one k-point to the mesh moved 1309 barriers of voids and vacancies by a mean of 0.05 eV (5% of their mean size), and a 3×3×3 mesh then moved 16 voids' barriers by a mean of 0.02 eV (1% of their mean size). VASP's r²SCAN, on the same structures, differed from 23 barriers by a mean of 0.005 eV (0.5% of their mean size). The test of a top's order left 13 voids' barriers unchanged, 12 of them in metallic glasses. Three more, in trial cells of nitrides, gave no comparison, as the repeat found a lower start. No larger cell was tried.", "the_host": {"cells": "3 periodic cells with no surface, chosen from four or five for a low energy and no strong Bragg peak, though so small a cell can be partly ordered or demixed. Learned potentials quenched them from the melt (NEP89, under 1 GPa, at about 100 and 400 K/ps; PET-MAD-S 1.6 at about 200 K/ps), with springs to keep hot anions from pairing. The learned PET-MAD-S 1.6 annealed each briefly and kept whichever of 560 or more local disturbances, swaps of unlike atoms among them, lowered it, and r²SCAN relaxed it to about zero stress. Such a glass can still settle further, and a deposited film can be more porous, less pure or crystalline.", "atoms_in_a_cell": {"N": 60, "Si": 10, "Ti": 50}, "in_r²SCAN_without_spin": {"density_g_cm3": 4.37, "one_cell's_rough_bulk_modulus_GPa": 180, "states_at_the_Fermi_level_per_eV_and_atom": 0.34, "mean_Bader_charges_e": {"N": -1.82, "Si": 1.97, "Ti": 1.79}}}, "over_the_voids": {"top_over_the_element_eV": {"count": 6, "mean": {"r²SCAN": 1.57, "PBEsol": 1.31, "RPBE": 1.51}, "r²SCAN's_range": [0.02, 2.42], "r²SCAN's_standard_error": 0.34, "methods'_agreement_beyond_0.05_eV": {"on_each_member's_sign": {"agree": 5, "disagree": 1}, "on_each_pair's_order": {"agree": 14, "disagree": 0, "too_close_to_tell": 1}}}}, "voids": [{"cell": 1, "top_over_the_element_eV": {"r²SCAN": 2.42, "PBEsol": 1.91, "RPBE": 2.18}, "in_r²SCAN": {"start's_distance_from_the_void_Å": 2.5, "at_the_start": {"neighbours": {"N": {"count": 2, "shortest_Å": 1.49, "mean_Å": 1.49}, "Ti": {"count": 5, "shortest_Å": 2.34, "mean_Å": 2.37}}, "charge_e": 0.88, "volume_Å³": 6.2, "moment_μB": 0.0, "cell's_moment_μB": 0.2, "atoms_near": "N -0.19 -0.86 1.20; N -0.66 -0.26 -1.32; Ti -1.97 -1.24 0.19; Ti -1.49 1.60 -0.86; Ti -0.86 1.19 1.84; Ti 1.01 0.81 -1.97; Ti 1.49 1.85 0.61; Si 1.23 -1.70 1.66; N 0.33 2.46 -1.00; N -2.56 0.83 0.66; N 2.66 0.79 -0.86; N 2.53 -1.48 0.53; N 1.02 1.59 2.72; Si 3.00 -0.92 -1.07; N 2.09 -1.04 -2.59; Ti -2.28 -0.55 -2.60; N -1.42 -3.24 -0.30"}, "host_atoms_displaced_over_1_Å_at_the_start": {}, "rise_in_the_cell's_pressure_on_insertion_GPa": 0.88, "estimated_change_at_a_relaxed_volume_eV": {"solution_energy": -0.02, "barrier": 0.01}, "at_the_top": {"neighbours": {"N": {"count": 2, "shortest_Å": 1.38, "mean_Å": 1.4}, "Ti": {"count": 2, "shortest_Å": 2.15, "mean_Å": 2.51}}, "charge_e": 1.96, "volume_Å³": 3.6, "moment_μB": 0.0, "atoms_near": "N -0.32 -1.31 0.32; N -0.46 1.16 -0.64; Ti -1.73 0.56 1.15; N 0.11 0.87 2.02; Ti 1.27 2.38 -0.95; Si 1.47 -0.02 2.51; N 2.36 0.51 -1.67; Ti -0.45 -2.75 -1.04; Ti -2.14 1.00 -1.86; N 2.82 0.07 1.40; N -1.63 -1.11 -2.56; N 1.04 -2.18 -2.27; N -3.30 0.31 -0.40; Si 3.29 0.64 -0.17; Ti -1.29 3.15 -0.20; Ti 0.24 -2.99 1.72; Ti -3.02 -1.58 -1.09; N 1.54 -1.76 2.71; Si 2.31 -0.98 -2.57"}, "moving_most_across_the_top": "the guest", "at_the_end": {"neighbours": {"N": {"count": 2, "shortest_Å": 1.44, "mean_Å": 1.45}, "Ti": {"count": 4, "shortest_Å": 2.22, "mean_Å": 2.51}}, "charge_e": 1.48, "volume_Å³": 6.0, "moment_μB": 0.0}, "jump_Å": 2.53, "neighbours_left_behind": 5, "other_atoms_that_moved_over_1_Å": [], "band": [[0.0, 0.0], [0.1, 0.31], [0.5, 0.73], [1.0, 1.42], [1.5, 1.31], [1.4, 1.16], [1.8, 1.82], [2.2, 1.53], [2.4, 1.43], [2.5, 1.43]], "other_bands'_tops_eV": ["1.82", "1.91", "2.21 (unfinished)", "2.24 (unfinished)", "2.09 (unfinished)"], "moved_with_spin": false, "rise_in_the_cell's_pressure_from_start_to_top_GPa": -0.15}}, {"cell": 1, "top_over_the_element_eV": {"r²SCAN": 1.86, "PBEsol": 1.53, "RPBE": 1.7}, "in_r²SCAN": {"start's_distance_from_the_void_Å": 1.6, "at_the_start": {"neighbours": {"N": {"count": 3, "shortest_Å": 1.46, "mean_Å": 1.47}, "Ti": {"count": 3, "shortest_Å": 2.45, "mean_Å": 2.53}}, "charge_e": 2.21, "volume_Å³": 2.2, "moment_μB": 0.0, "atoms_near": "N 0.52 -0.24 -1.34; N -1.00 1.07 0.19; N 0.48 -0.38 1.35; Ti 0.65 1.88 1.42; Ti -0.01 2.06 -1.37; Si 2.04 -1.07 -1.32; Ti -1.79 0.07 1.98; Si 2.20 -0.31 1.59; Ti -2.75 0.67 -0.89; N 1.90 2.36 -0.35; N 2.98 -0.83 0.17; N -2.46 -1.28 -1.43; Ti -1.10 -0.59 -2.92; N -1.70 1.43 -2.52; Ti -1.85 2.81 0.87; N 2.65 1.33 1.95; N -0.83 2.22 2.67; N -3.46 -0.07 0.95"}, "host_atoms_displaced_over_1_Å_at_the_start": {}, "rise_in_the_cell's_pressure_on_insertion_GPa": 0.29, "estimated_change_at_a_relaxed_volume_eV": {"solution_energy": 0.0, "barrier": -0.01}, "at_the_top": {"neighbours": {"N": {"count": 2, "shortest_Å": 1.39, "mean_Å": 1.39}, "Ti": {"count": 3, "shortest_Å": 2.32, "mean_Å": 2.54}}, "charge_e": 2.02, "volume_Å³": 3.8, "moment_μB": 0.0, "atoms_near": "N 1.12 0.66 -0.48; N -1.36 0.00 -0.31; N 0.25 -2.26 0.45; Ti -0.36 0.59 -2.22; Ti -1.31 -1.95 -0.72; Si 2.69 0.00 -0.29; N -0.38 2.36 1.29; Ti -2.01 2.00 0.23; N 0.02 -1.41 -2.48; N -1.00 2.64 -1.51; N 1.06 0.80 2.93; Ti 0.60 3.20 -0.28; N 2.81 -1.71 -0.12; Ti -1.11 1.19 2.91; Ti 1.43 -2.99 -0.99; N -2.45 -2.38 0.93"}, "moving_most_across_the_top": "the guest", "at_the_end": {"neighbours": {"N": {"count": 3, "shortest_Å": 1.43, "mean_Å": 1.49}, "Si": {"count": 1, "shortest_Å": 2.08, "mean_Å": 2.08}, "Ti": {"count": 4, "shortest_Å": 2.42, "mean_Å": 2.62}}, "charge_e": 2.18, "volume_Å³": 2.2, "moment_μB": 0.0}, "jump_Å": 2.44, "neighbours_left_behind": 5, "other_atoms_that_moved_over_1_Å": [], "band": [[0.0, 0.0], [0.1, 0.11], [0.1, 0.22], [0.7, 1.42], [1.1, 0.98], [1.2, 1.13], [1.7, 1.85], [1.9, 1.01], [2.0, 1.46], [2.3, 1.82], [2.4, 1.57]], "band's_warnings": ["neb_end_point"], "other_bands'_tops_eV": ["2.21", "2.21", "2.30 (unfinished)", "2.68 (unfinished)"], "moved_with_spin": false, "rise_in_the_cell's_pressure_from_start_to_top_GPa": 0.33}}, {"cell": 2, "doubts": ["Some of these results are doubtful; see the notes after them."], "top_over_the_element_eV": {"r²SCAN": 0.02, "PBEsol": -0.19, "RPBE": 0.07}, "in_r²SCAN": {"start's_distance_from_the_void_Å": 1.4, "at_the_start": {"neighbours": {"N": {"count": 1, "shortest_Å": 1.42, "mean_Å": 1.42}, "Si": {"count": 2, "shortest_Å": 1.95, "mean_Å": 2.01}, "Ti": {"count": 3, "shortest_Å": 2.36, "mean_Å": 2.44}}, "charge_e": -0.53, "volume_Å³": 12.5, "moment_μB": 0.0, "atoms_near": "N 0.54 -0.79 -1.05; Si -1.29 1.43 0.28; Si -0.35 0.19 2.03; Ti 0.70 -2.18 0.60; Ti -1.51 -1.40 -1.28; Ti 0.13 0.82 -2.39; N -1.38 -2.67 0.30; N -0.47 3.02 0.43; N 1.63 2.03 -1.76; N 2.69 -1.65 0.85; N -1.67 -0.08 -2.83; Ti 1.08 -2.20 -2.33; Si 3.03 1.23 -1.16"}, "host_atoms_displaced_over_1_Å_at_the_start": {}, "rise_in_the_cell's_pressure_on_insertion_GPa": 0.19, "estimated_change_at_a_relaxed_volume_eV": {"solution_energy": 0.0, "barrier": 0.0}, "at_the_top": {"neighbours": {"N": {"count": 1, "shortest_Å": 1.42, "mean_Å": 1.42}, "Si": {"count": 2, "shortest_Å": 1.95, "mean_Å": 2.0}, "Ti": {"count": 3, "shortest_Å": 2.37, "mean_Å": 2.44}}, "charge_e": -0.55, "volume_Å³": 12.6, "moment_μB": 0.0, "atoms_near": "N 0.55 -0.79 -1.05; Si -1.30 1.43 0.25; Si -0.37 0.20 2.01; Ti 0.73 -2.17 0.60; Ti -1.49 -1.41 -1.29; Ti 0.15 0.81 -2.40; N -1.36 -2.67 0.29; N -0.48 3.02 0.42; N 1.66 1.99 -1.75; N -1.66 -0.08 -2.84; N 2.73 -1.67 0.85; Ti 1.10 -2.18 -2.33; Si 3.03 1.14 -1.11"}, "moving_most_across_the_top": "Ti, 4.5 Å from the guest", "at_the_end": {"neighbours": {"N": {"count": 1, "shortest_Å": 1.45, "mean_Å": 1.45}, "Si": {"count": 1, "shortest_Å": 2.07, "mean_Å": 2.07}, "Ti": {"count": 3, "shortest_Å": 2.34, "mean_Å": 2.43}}, "charge_e": -0.22, "volume_Å³": 11.9, "moment_μB": 0.0}, "jump_Å": 3.55, "neighbours_left_behind": 6, "other_atoms_that_moved_over_1_Å": ["Ti 1.4"], "band": [[0.0, 0.0], [0.0, 0.48], [0.0, -0.22], [0.3, -0.14], [0.7, -0.16], [0.9, 0.03], [1.1, 0.19], [1.8, -0.06], [2.2, -0.66], [2.8, -0.04], [3.5, -0.49]], "band's_warnings": ["neb_end_point"], "other_bands'_tops_eV": ["0.98", "1.17 (unfinished)", "1.18 (unfinished)", "1.32 (unfinished)"], "moved_with_spin": false, "rise_in_the_cell's_pressure_from_start_to_top_GPa": 0.05}, "notes_on_the_results": {"doubts": ["The motion across the top is chiefly that of other atoms, so the barrier of the hopping atom's own step may differ."]}}, {"cell": 2, "top_over_the_element_eV": {"r²SCAN": 1.95, "PBEsol": 1.73, "RPBE": 1.89}, "in_r²SCAN": {"start's_distance_from_the_void_Å": 1.5, "at_the_start": {"neighbours": {"N": {"count": 2, "shortest_Å": 1.48, "mean_Å": 1.51}, "Ti": {"count": 6, "shortest_Å": 2.3, "mean_Å": 2.47}}, "charge_e": 0.71, "volume_Å³": 6.6, "moment_μB": 0.0, "cell's_moment_μB": 0.7, "atoms_near": "N -1.08 0.76 -0.66; N 1.50 -0.20 -0.31; Ti 0.63 -1.75 -1.35; Ti 1.54 0.51 1.67; Ti -0.50 -1.63 1.58; Ti -1.51 1.30 1.26; Ti -2.48 -0.93 -0.43; N -2.34 -0.52 1.50; Ti -1.04 0.16 -2.63; N -1.31 -1.91 -1.74; N 0.07 1.64 2.39; Si 2.60 1.08 -0.71; N 0.47 -2.97 0.37; N 1.15 -1.25 2.66; N 0.84 -0.35 -3.05; N 2.27 2.17 0.59; Ti -1.85 2.43 -1.48; Ti 2.36 -2.33 1.22"}, "host_atoms_displaced_over_1_Å_at_the_start": {}, "rise_in_the_cell's_pressure_on_insertion_GPa": 0.25, "estimated_change_at_a_relaxed_volume_eV": {"solution_energy": 0.0, "barrier": 0.0}, "at_the_top": {"neighbours": {"N": {"count": 2, "shortest_Å": 1.45, "mean_Å": 1.49}, "Ti": {"count": 4, "shortest_Å": 2.12, "mean_Å": 2.3}}, "charge_e": 0.8, "volume_Å³": 7.1, "moment_μB": 0.0, "atoms_near": "N -0.29 0.97 -1.03; N -1.05 -0.13 1.10; Ti 0.77 -1.30 1.49; Ti -0.33 1.82 1.09; Ti -1.82 -0.86 -1.12; N -0.17 -1.58 -1.95; Ti 1.84 -1.19 -1.43; Ti 0.19 0.59 -2.90; N 1.73 -2.54 0.19; Ti -0.34 -3.13 -0.35; N 1.31 2.05 2.04; N 3.22 -0.06 -0.45; Ti 2.95 0.87 1.43; Ti -2.26 -2.01 1.59; Ti -0.61 2.90 -1.74; N -2.39 -2.48 -0.30; N -0.41 -2.92 1.80; Ti -1.76 0.30 2.99; N 2.47 -0.86 2.41"}, "moving_most_across_the_top": "Ti, 2.3 Å from the guest", "at_the_end": {"neighbours": {"N": {"count": 2, "shortest_Å": 1.45, "mean_Å": 1.46}, "Ti": {"count": 3, "shortest_Å": 2.24, "mean_Å": 2.45}}, "charge_e": 1.28, "volume_Å³": 5.9, "moment_μB": 0.0}, "jump_Å": 2.45, "neighbours_left_behind": 5, "other_atoms_that_moved_over_1_Å": ["Ti 1.6"], "band": [[0.0, 0.0], [0.2, 0.58], [0.5, 0.4], [0.6, 0.85], [1.0, 1.19], [1.3, 1.47], [1.7, 0.93], [2.1, 0.84], [2.5, 0.8]], "other_bands'_tops_eV": ["1.47", "1.58", "1.58", "1.71", "1.71 (unfinished)"], "moved_with_spin": false, "rise_in_the_cell's_pressure_from_start_to_top_GPa": 0.04}}, {"cell": 3, "top_over_the_element_eV": {"r²SCAN": 1.68, "PBEsol": 1.57, "RPBE": 1.69}, "in_r²SCAN": {"start's_distance_from_the_void_Å": 1.7, "at_the_start": {"neighbours": {"N": {"count": 3, "shortest_Å": 1.46, "mean_Å": 1.49}, "Ti": {"count": 5, "shortest_Å": 2.35, "mean_Å": 2.68}}, "charge_e": 2.14, "volume_Å³": 2.2, "moment_μB": 0.0, "atoms_near": "N -0.10 0.58 -1.34; N 1.28 0.19 0.76; N -1.09 -0.46 0.95; Ti 0.87 2.17 -0.18; Si -1.36 0.97 1.94; Ti 1.97 0.01 -1.65; Ti -1.36 -2.39 0.38; N -1.03 2.37 1.02; N 0.51 -2.71 0.76; Ti 0.28 -1.12 2.62; Ti 2.28 -1.58 0.73; N -1.15 -2.37 -1.55; Ti -0.88 -0.80 -2.96; Ti 0.82 -2.77 -1.40; N 2.83 1.81 -0.76; Ti 3.10 1.01 1.26; N -0.56 0.63 3.41"}, "host_atoms_displaced_over_1_Å_at_the_start": {"N": 1}, "rise_in_the_cell's_pressure_on_insertion_GPa": -0.18, "estimated_change_at_a_relaxed_volume_eV": {"solution_energy": 0.0, "barrier": 0.0}, "at_the_top": {"neighbours": {"N": {"count": 2, "shortest_Å": 1.45, "mean_Å": 1.7}, "Ti": {"count": 6, "shortest_Å": 2.43, "mean_Å": 2.64}}, "charge_e": 0.53, "volume_Å³": 9.8, "moment_μB": 0.0, "atoms_near": "N 1.32 -0.54 -0.22; N -0.67 1.28 -1.32; Ti 1.31 0.92 -1.83; Ti -2.21 -1.31 0.06; Ti 2.20 0.86 1.09; Ti 0.56 -2.08 -1.61; N -2.62 0.52 0.56; Ti -1.48 1.13 2.01; N 0.58 0.97 2.54; Ti 0.17 2.78 0.15; N -1.57 -1.95 -1.78; N 2.13 2.27 -0.37; Ti -1.38 -0.21 -2.92; N 0.27 -1.99 2.61; N 0.75 -0.56 -3.17; Si 0.15 -0.46 3.33; Ti -2.67 2.20 -0.56; Ti 3.25 -1.25 -0.48; N -1.59 3.00 1.08"}, "moving_most_across_the_top": "the guest", "at_the_end": {"neighbours": {"N": {"count": 2, "shortest_Å": 1.47, "mean_Å": 1.5}, "Ti": {"count": 4, "shortest_Å": 2.26, "mean_Å": 2.45}}, "charge_e": 1.07, "volume_Å³": 7.2, "moment_μB": 0.0}, "jump_Å": 2.71, "neighbours_left_behind": 7, "other_atoms_that_moved_over_1_Å": [], "band": [[0.0, 0.0], [0.1, 0.15], [0.3, 0.64], [0.5, 0.34], [0.8, 0.09], [1.1, 0.15], [1.5, 0.88], [1.7, 0.87], [2.0, 1.04], [2.4, 1.43], [2.7, 1.22]], "other_bands'_tops_eV": ["1.59", "1.65", "1.73 (to no well)", "1.58 (unfinished)"], "moved_with_spin": false, "rise_in_the_cell's_pressure_from_start_to_top_GPa": 0.17}}, {"cell": 3, "took_the_site_of_a_host_atom": "N", "top_over_the_element_eV": {"r²SCAN": 1.48, "PBEsol": 1.3, "RPBE": 1.52}, "in_r²SCAN": {"start's_distance_from_the_void_Å": 2.5, "at_the_start": {"neighbours": {"N": {"count": 1, "shortest_Å": 1.52, "mean_Å": 1.52}, "Si": {"count": 1, "shortest_Å": 1.98, "mean_Å": 1.98}, "Ti": {"count": 4, "shortest_Å": 2.16, "mean_Å": 2.47}}, "charge_e": -0.73, "volume_Å³": 13.8, "moment_μB": 0.0, "atoms_near": "N -0.73 -0.40 -1.27; Si 1.28 -1.49 0.27; Ti -1.15 1.58 -0.92; Ti -2.33 -0.85 0.19; Ti 1.95 1.60 -0.68; Ti 0.24 2.02 1.64; Ti 0.38 0.33 -2.90; N 0.47 2.07 -2.15; N 0.50 -3.08 0.00; N 0.12 0.43 3.10; N -2.97 1.06 -0.39; Ti -0.61 -2.46 -2.16; N 2.27 0.09 -2.52; Si 2.98 -1.00 -1.30; Ti 1.94 -0.43 2.78; N 2.62 1.74 1.44; N -2.63 0.01 2.26; N 1.06 3.37 0.13"}, "host_atoms_displaced_over_1_Å_at_the_start": {"N": 1}, "rise_in_the_cell's_pressure_on_insertion_GPa": -0.05, "estimated_change_at_a_relaxed_volume_eV": {"solution_energy": 0.0, "barrier": 0.0}, "at_the_top": {"neighbours": {"Si": {"count": 1, "shortest_Å": 2.01, "mean_Å": 2.01}, "Ti": {"count": 4, "shortest_Å": 2.29, "mean_Å": 2.4}}, "charge_e": -1.12, "volume_Å³": 14.7, "moment_μB": 0.0, "cell's_moment_μB": 0.7, "atoms_near": "Si 1.07 -1.47 -0.86; N -0.16 -0.64 -1.92; N 0.13 0.44 2.16; Ti -0.88 1.42 -1.56; Ti 0.52 2.10 0.76; Ti -2.08 -0.92 -0.59; Ti 1.96 -0.37 1.74; N -2.59 0.01 1.36; Si -1.53 0.49 2.68; Ti 2.13 1.61 -1.62; N -2.75 0.88 -1.42; N 2.72 1.76 0.54; N 0.62 -3.16 -0.77"}, "moving_most_across_the_top": "the guest", "at_the_end": {"neighbours": {"N": {"count": 2, "shortest_Å": 1.53, "mean_Å": 1.54}, "Si": {"count": 1, "shortest_Å": 2.2, "mean_Å": 2.2}, "Ti": {"count": 4, "shortest_Å": 2.31, "mean_Å": 2.45}}, "charge_e": 0.63, "volume_Å³": 8.2, "moment_μB": 0.0}, "jump_Å": 2.03, "neighbours_left_behind": 3, "other_atoms_that_moved_over_1_Å": [], "band": [[0.0, 0.0], [0.4, 0.19], [0.9, 1.03], [1.4, 0.09], [1.4, 0.16], [1.7, 0.94], [2.0, 0.61]], "band's_warnings": ["neb_end_point"], "other_bands'_tops_eV": ["1.03", "1.06", "1.08", "1.23", "1.66 (unfinished)"], "moved_with_spin": false, "rise_in_the_cell's_pressure_from_start_to_top_GPa": 0.11}}], "run_times": ["a search for paths on the learned potential PET-MAD-S 1.6 (121 atoms): 3,139 s on 16 vCPUs (Intel Xeon).", "r²SCAN relaxations and elastic bands in our DFT code, for a guest in a void, 14 runs (121 atoms): 39 to 152 s each on one H100.", "searches for saddles and their ends with a learned potential, and not DFT, 7 runs (121 atoms): 120 to 223 s each on one shared H100.", "searches for lower electronic states, and single points in r²SCAN, PBEsol and RPBE, in our DFT code, 7 runs (120 to 121 atoms): 41 to 132 s each on one H100.", "a search for paths on the learned potential PET-MAD-S 1.6 (121 atoms): 1,574 s on 4 vCPUs (AMD EPYC).", "r²SCAN relaxation of an element's crystal in our DFT code (12 atoms): 8 s on 8 vCPUs (AMD EPYC).", "PBEsol relaxation of an element's crystal in our DFT code (12 atoms): 7 s on 8 vCPUs (AMD EPYC).", "RPBE relaxation of an element's crystal in our DFT code (12 atoms): 7 s on 8 vCPUs (AMD EPYC).", "searches for lower electronic states, and single points in r²SCAN, PBEsol and RPBE, in our DFT code, 2 runs (120 atoms): 40 to 43 s each on one H200."]}